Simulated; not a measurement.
{"formula": "ZnAl2Se3S", "space_group": "P1", "property": "electronic permittivity and Born charges", "method": {"name": "HSE06 perturbation theory, with the ions held, on the structure from r²SCAN", "program": "dft", "known_error": "In our tests of HSE06 on 19 crystals without moments, the electronic permittivity was typically 2% from the measured one, and at worst 35% too low."}, "notes": ["The indices and the reflectance, at normal incidence, hold well below the gap and above the vibrations, and the polarisability is by Clausius and Mossotti's relation. A single permittivity is a mean over directions, and the single index and the reflectance follow from the mean electronic permittivity. The principal indices are listed lowest first, and the birefringence is their spread.", "Tensors have x along a and y in the plane of a and b, and a Born tensor is that of the atom at its site's listed position, with a row for each direction of the field. An element's sites are numbered in the structure's order.", "The structure's stability wasn't tested in HSE06.", "The remaining notes are on the crystal's structure and ground state.", "The gap in r²SCAN is typically 20 to 30% too narrow, by our tests."], "values": {"electronic_permittivity": 5.3, "refractive_index": 2.3, "principal_refractive_indices": [2.295, 2.306, 2.309], "birefringence": 0.014, "reflectance_below_the_gap": 0.156, "electronic_polarisability_Å3_per_formula_unit": 23.0, "electronic_permittivity_tensor": [[5.3, -0.03, 0.01], [-0.03, 5.3, 0.01], [0.01, 0.01, 5.32]], "born_charges_e": [{"site": "Zn", "mean": 2.06, "tensor": [[2.16, -0.26, -0.02], [0.22, 2.22, -0.03], [-0.04, -0.04, 1.8]]}, {"site": "Al1", "mean": 2.53, "tensor": [[2.67, 0.41, 0.03], [-0.44, 2.59, 0.02], [0.04, 0.04, 2.33]]}, {"site": "Al2", "mean": 2.52, "tensor": [[2.27, -0.03, 0], [0.05, 2.27, 0], [0.03, -0.04, 3.03]]}, {"site": "Se1", "mean": -1.69, "tensor": [[-1.76, -0.4, -0.45], [-0.34, -1.6, 0.27], [-0.45, 0.37, -1.7]]}, {"site": "Se2", "mean": -1.71, "tensor": [[-1.64, 0.35, -0.38], [0.44, -1.78, -0.47], [-0.37, -0.41, -1.7]]}, {"site": "Se3", "mean": -1.71, "tensor": [[-1.63, 0.37, 0.29], [0.42, -1.78, 0.51], [0.29, 0.43, -1.71]]}, {"site": "S", "mean": -2.01, "tensor": [[-2.07, -0.42, 0.53], [-0.35, -1.92, -0.3], [0.49, -0.35, -2.04]]}]}, "structure": {"cell": {"a": 5.504, "b": 5.517, "c": 6.625, "alpha": 114.62, "beta": 113.78, "gamma": 90.62}, "sites": [["Zn", "1a", 0, 0, 0], ["Al", "1a", 0.5109, 0.5101, 0.9999], ["Al", "1a", 0.7537, 0.2659, 0.5098], ["Se", "1a", 0.1349, 0.1237, 0.7368], ["Se", "1a", 0.3843, 0.8765, 0.2668], ["Se", "1a", 0.8911, 0.4033, 0.2669], ["S", "1a", 0.63, 0.6201, 0.7523]], "relaxed_in": "r²SCAN", "starting_structure": "a calculated one from the Open Quantum Materials Database"}, "ground_state": {"method": "r²SCAN", "program": "dft", "energy_above_hull_meV_per_atom": 6, "magnetic_order": "none"}, "run_times": {"this_property": ["HSE06 single point (7 atoms, 3×3×3 k-mesh): 12 s on 16 vCPUs (AMD EPYC).", "HSE06 DFPT permittivity and Born charges with their ground state (7 atoms, 3×3×3 k-mesh, further k-points of its own for the field's response): 3.4 min on 16 vCPUs (AMD EPYC).", "Together these used 58 vCPU-minutes."]}}